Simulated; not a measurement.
{"material": "amorphous SiO₂/largely crystalline HfO₂ with an oxide layer of 75% Nb and 25% Sn", "family": "dipole layers between amorphous silica and largely crystalline hafnia", "design": {"dopant": "Nb", "codopant": "Sn", "share": 25}, "added_cations_1e14_per_cm2": {"Nb": 5.44, "Sn": 1.81}, "method": "Learned potentials made this structure. NEP89 quenched the two films, and PET-MAD relaxed them, and then, with every mass set to 25 u, melted the middle of the stack at 5000 K, held it at 3200 K for 4.5 ps, cooled it to 1400 K in 9 ps and then to 100 K, and relaxed it. r²SCAN at 500 eV (PAW, Γ point, dipole correction) then relaxed it for up to 12 steps, towards 0.12 eV/Å. Atoms tagged 0 stayed where the potentials put them, and those tagged 2 moved as one body. The undoped stacks' and crystalline oxides' values were calculated beforehand in the DFT code, with the same PAW files. A threshold shift is the vacuum step of a blank, which is the same stack with a layer of HfO₂, less this stack's.", "check_against_measurements": "This method missed its check: for six elements, differences between mean shifts were 0.32 V off, where 0.25 was allowed and predicting no change gives 0.44. That supports a large change's direction, and not its size. The other quantities are unchecked. No measured shift was compared for Nb. No measured shift was compared for Sn.", "limits": "There is no silicon channel, gate metal or fixed charge, and the layer was put at the interface by hand. The potentials have no explicit long-range electrostatics. PET-MAD's energies favour large dipoles more than r²SCAN's do, so it probably exaggerates differences between layers. The slab's free faces can set its gap. The melt's height is fixed by an assumed volume for each oxide, which the added thickness mostly repeats.", "note": "This is one small glass. Its step scatters from glass to glass by 0.6 to 1.2 V, depending on the layer, so only the mean of many is a prediction. A state's shares are as the DFT code divides it among the atoms, and another division would give other shares.", "zero_of_the_shifts": "The blank only adds HfO₂ to HfO₂, which should shift nothing, yet its vacuum step lies 0.26 ± 0.05 V from that of the stack with no layer, for an unknown cause. So the zero of these shifts is unsure by about that much, and those from the blank were mostly more negative than the measured ones. This layer's mean shift is negative from the blank and positive from the stack with no layer, so the calculation doesn't show which way it moves a threshold.", "threshold_shift_of_all_cells_V": {"mean": -0.261, "standard_error": 0.077, "cells": 123, "mean_from_the_stack_with_no_layer": 0.012}, "r2SCAN": {"vacuum_step_hafnia_less_silica_eV": -1.351, "slab_gap_eV": 2.957, "highest_filled_state_shares": {"O": 0.94, "Si": 0.0, "Hf": 0.05, "Nb": 0.0, "Sn": 0.01}, "lowest_empty_state_shares": {"O": 0.4, "Si": 0.01, "Hf": 0.03, "Nb": 0.39, "Sn": 0.16}, "threshold_shift_V": -0.49, "largest_force_left_eV_per_angstrom": 0.113, "dopants": {"Nb": {"effective_coordination_number": 4.82, "oxygen_bond_angstrom": 1.928, "share_of_its_oxygens_on_Si": 0.52, "share_of_its_oxygens_on_Hf": 0.38}, "Sn": {"effective_coordination_number": 5.32, "oxygen_bond_angstrom": 2.039, "share_of_its_oxygens_on_Si": 0.09, "share_of_its_oxygens_on_Hf": 0.73}}, "Si_O_Si_bridges": 39, "oxygens_on_one_Si": 18, "O_O_bonds": 0}, "structure_from_the_learned_potentials": {"cell_angstrom": [10.5, 10.5, 30.0], "elements": "O Si O Si O O Si Si O Si O Si O O O O Si O O O O Si Si O O O Si O O O O O Si O O O O Si O O O O Si O O Si Si Si O O O Si O O Si O O O O O O Si Si O O O O O Si Si Si Si O Hf O O Hf O O O Hf Hf O O O Hf O Hf O Hf O O Hf O O O O Hf O O O O O Hf Hf O O Hf Hf O O Hf Hf O Hf O O Hf O O O O O O O O Hf O Hf O Hf O O O O O O Hf O O O Hf Hf Hf O O Nb Nb O O O O O O Nb O Nb O Sn O Sn O O O Nb O O O O O Nb", "tags": "001110000111110001010111100110010101011101101011111100110110000000000011112222222112121111212222121111112121222222222121111222211122121211112111111111111111111111111111111", "positions_angstrom": [[10.264, 2.8, 5.651], [2.263, 7.018, 7.196], [2.02, 5.739, 13.707], [5.072, 2.36, 11.761], [3.741, 6.974, 11.102], [3.798, 2.827, 8.441], [10.419, 5.594, 7.691], [8.931, 3.667, 6.16], [3.517, 6.931, 6.193], [3.956, 8.511, 11.633], [2.15, 1.914, 9.928], [3.111, 3.244, 9.814], [7.96, 4.828, 12.151], [6.232, 8.101, 19.323], [2.628, 7.058, 8.776], [5.298, 7.05, 8.017], [6.586, 6.3, 8.609], [6.36, 9.346, 14.73], [7.691, 7.498, 8.674], [9.014, 6.712, 10.848], [1.378, 5.684, 7.013], [2.615, 5.654, 15.192], [9.683, 9.408, 16.587], [8.631, 3.16, 10.04], [10.068, 0.83, 10.555], [4.754, 1.205, 6.499], [3.985, 2.627, 6.836], [6.462, 3.004, 11.324], [1.621, 5.102, 16.349], [5.816, 10.239, 8.47], [1.142, 0.468, 6.282], [5.32, 9.009, 10.851], [9.658, 3.0, 8.722], [5.474, 1.672, 15.7], [2.437, 2.69, 6.288], [0.894, 3.827, 12.203], [10.167, 6.987, 8.468], [8.678, 6.249, 12.351], [2.602, 4.744, 9.667], [3.908, 3.322, 11.194], [7.506, 3.908, 5.374], [9.336, 9.049, 9.953], [5.831, 10.367, 10.107], [3.308, 9.922, 7.592], [10.34, 2.132, 13.972], [5.055, 7.336, 6.429], [8.848, 10.309, 10.814], [9.075, 7.55, 9.499], [6.694, 5.365, 9.983], [0.143, 8.575, 17.527], [7.372, 0.245, 10.404], [0.952, 5.424, 12.542], [1.452, 8.335, 6.688], [1.031, 9.946, 8.688], [2.579, 6.278, 10.192], [1.524, 1.127, 12.265], [5.306, 8.948, 6.206], [1.296, 6.277, 11.197], [7.895, 7.456, 13.145], [5.923, 6.235, 5.564], [10.247, 4.506, 8.874], [1.723, 9.815, 7.266], [6.281, 4.722, 6.135], [6.855, 5.044, 7.624], [4.933, 3.802, 6.207], [8.547, 2.899, 7.543], [9.44, 5.187, 6.47], [0.447, 2.175, 8.136], [0.943, 2.064, 6.567], [4.836, 10.209, 7.164], [1.154, 2.466, 13.097], [7.478, 4.11, 10.768], [7.844, 1.827, 17.192], [0.637, 9.126, 19.392], [0.695, 6.32, 24.563], [0.689, 8.762, 24.624], [9.444, 2.374, 24.201], [2.44, 6.369, 22.604], [4.19, 6.319, 24.561], [2.441, 1.122, 22.62], [2.44, 7.615, 24.193], [3.95, 3.887, 19.1], [9.778, 3.224, 19.041], [9.441, 9.094, 22.811], [4.055, 4.792, 15.037], [5.943, 2.374, 24.202], [4.018, 2.415, 20.536], [5.922, 1.454, 20.456], [9.044, 8.078, 19.795], [1.418, 1.389, 17.196], [5.938, 6.373, 22.603], [4.221, 10.4, 20.779], [0.694, 4.957, 23.086], [2.441, 3.84, 22.805], [7.692, 8.762, 24.626], [0.692, 3.519, 24.62], [7.459, 10.416, 20.987], [9.441, 7.618, 24.194], [7.776, 2.399, 20.468], [4.192, 5.109, 20.9], [1.978, 0.241, 18.77], [2.936, 1.4, 16.033], [4.347, 3.599, 17.063], [2.451, 6.603, 20.483], [4.191, 10.208, 23.102], [0.766, 10.432, 21.03], [9.444, 6.37, 22.607], [6.539, 0.282, 16.478], [7.693, 10.21, 23.104], [5.943, 3.844, 22.807], [7.693, 1.077, 24.579], [2.442, 2.372, 24.202], [0.691, 10.209, 23.103], [9.445, 3.84, 22.802], [7.695, 4.956, 23.083], [0.695, 1.075, 24.579], [4.19, 8.76, 24.622], [9.647, 1.638, 20.568], [4.193, 1.074, 24.578], [4.76, 9.343, 16.737], [4.262, 7.663, 20.755], [5.038, 5.706, 18.596], [0.838, 2.519, 20.967], [5.943, 9.098, 22.814], [7.695, 3.519, 24.617], [5.942, 1.126, 22.62], [5.941, 7.616, 24.193], [9.56, 0.169, 19.172], [4.388, 9.084, 19.275], [8.131, 3.52, 14.966], [4.191, 4.956, 23.085], [2.44, 9.095, 22.811], [7.718, 5.529, 20.738], [9.442, 1.121, 22.621], [9.476, 8.709, 15.104], [7.69, 6.322, 24.557], [10.061, 5.994, 13.133], [2.294, 1.363, 20.529], [0.723, 5.2, 21.02], [5.808, 6.852, 15.611], [4.191, 3.517, 24.618], [7.811, 3.317, 18.504], [7.816, 9.48, 19.275], [5.821, 6.374, 20.391], [8.063, 0.555, 14.934], [6.016, 0.208, 18.708], [4.665, 8.236, 15.193], [8.097, 9.194, 13.954], [8.795, 9.982, 12.413], [5.886, 3.094, 19.152], [4.177, 8.527, 13.273], [0.136, 2.956, 16.678], [10.137, 5.74, 18.533], [2.674, 9.441, 11.102], [0.778, 4.426, 18.02], [7.361, 4.83, 17.341], [1.448, 0.324, 10.467], [3.134, 7.17, 15.578], [5.559, 5.192, 16.7], [2.37, 2.895, 14.084], [9.636, 6.312, 20.502], [2.566, 8.236, 19.068], [2.1, 2.828, 18.573], [10.38, 0.361, 16.352], [9.112, 2.197, 15.428], [8.125, 9.48, 17.179], [4.842, 2.255, 13.349], [2.336, 5.276, 18.919], [0.773, 7.668, 20.752], [4.931, 1.001, 10.853], [4.002, 2.682, 15.082]]}, "structure_after_r2SCAN": {"cell_angstrom": [10.5, 10.5, 30.0], "elements": "O Si O Si O O Si Si O Si O Si O O O O Si O O O O Si Si O O O Si O O O O O Si O O O O Si O O O O Si O O Si Si Si O O O Si O O Si O O O O O O Si Si O O O O O Si Si Si Si O Hf O O Hf O O O Hf Hf O O O Hf O Hf O Hf O O Hf O O O O Hf O O O O O Hf Hf O O Hf Hf O O Hf Hf O Hf O O Hf O O O O O O O O Hf O Hf O Hf O O O O O O Hf O O O Hf Hf Hf O O Nb Nb O O O O O O Nb O Nb O Sn O Sn O O O Nb O O O O O Nb", "tags": "001110000111110001010111100110010101011101101011111100110110000000000011112222222112121111212222121111112121222222222121111222211122121211112111111111111111111111111111111", "positions_angstrom": [[10.264, 2.8, 5.651], [2.263, 7.018, 7.196], [2.173, 5.556, 13.623], [5.079, 2.287, 11.653], [3.859, 6.869, 11.023], [3.798, 2.827, 8.441], [10.419, 5.594, 7.691], [8.931, 3.667, 6.16], [3.517, 6.931, 6.193], [4.055, 8.397, 11.59], [2.133, 1.857, 9.875], [3.076, 3.189, 9.806], [8.053, 4.675, 12.077], [6.535, 7.566, 19.035], [2.628, 7.058, 8.776], [5.298, 7.05, 8.017], [6.586, 6.3, 8.609], [6.477, 9.06, 14.695], [7.691, 7.498, 8.674], [9.066, 6.718, 10.856], [1.378, 5.684, 7.013], [2.815, 5.318, 15.072], [9.93, 8.96, 16.297], [8.664, 3.072, 10.03], [10.165, 0.727, 10.705], [4.754, 1.205, 6.499], [3.985, 2.627, 6.836], [6.417, 2.972, 11.153], [1.831, 4.67, 16.175], [5.816, 10.239, 8.47], [1.142, 0.468, 6.282], [5.43, 8.947, 10.851], [9.658, 3.0, 8.722], [5.603, 1.176, 15.499], [2.437, 2.69, 6.288], [1.039, 3.691, 12.133], [10.167, 6.987, 8.468], [8.766, 6.086, 12.307], [2.621, 4.705, 9.631], [3.861, 3.233, 11.202], [7.506, 3.908, 5.374], [9.35, 9.06, 9.818], [5.888, 10.317, 10.092], [3.308, 9.922, 7.592], [10.492, 1.901, 13.807], [5.055, 7.336, 6.429], [8.89, 10.247, 10.777], [9.077, 7.538, 9.491], [6.75, 5.358, 9.973], [0.392, 8.07, 17.184], [7.422, 0.25, 10.386], [1.065, 5.287, 12.492], [1.452, 8.335, 6.688], [1.031, 9.946, 8.688], [2.633, 6.232, 10.163], [1.798, 1.017, 12.229], [5.306, 8.948, 6.206], [1.374, 6.221, 11.192], [7.874, 7.164, 13.136], [5.923, 6.235, 5.564], [10.247, 4.506, 8.874], [1.723, 9.815, 7.266], [6.281, 4.722, 6.135], [6.855, 5.044, 7.624], [4.933, 3.802, 6.207], [8.547, 2.899, 7.543], [9.44, 5.187, 6.47], [0.447, 2.175, 8.136], [0.943, 2.064, 6.567], [4.836, 10.209, 7.164], [1.333, 2.342, 13.038], [7.497, 4.046, 10.697], [8.079, 1.523, 17.054], [0.942, 8.546, 19.06], [0.997, 5.685, 24.227], [0.991, 8.126, 24.289], [9.746, 1.738, 23.866], [2.742, 5.734, 22.269], [4.492, 5.683, 24.226], [2.743, 0.486, 22.285], [2.742, 6.98, 23.858], [4.209, 3.34, 18.831], [10.061, 2.668, 18.816], [9.743, 8.459, 22.476], [4.271, 4.501, 14.896], [6.245, 1.738, 23.866], [4.293, 1.846, 20.238], [6.218, 0.937, 20.178], [9.338, 7.517, 19.497], [1.637, 0.876, 16.933], [6.24, 5.738, 22.268], [4.51, 9.838, 20.463], [0.996, 4.321, 22.751], [2.743, 3.204, 22.469], [7.994, 8.126, 24.291], [0.994, 2.883, 24.285], [7.809, 9.868, 20.675], [9.743, 6.982, 23.859], [8.052, 1.892, 20.253], [4.492, 4.538, 20.589], [2.26, -0.33, 18.433], [3.087, 0.893, 15.695], [4.62, 3.126, 16.802], [2.763, 6.05, 20.174], [4.493, 9.573, 22.767], [1.076, 9.802, 20.701], [9.746, 5.734, 22.272], [6.789, -0.026, 16.366], [7.995, 9.574, 22.769], [6.245, 3.209, 22.472], [7.995, 0.441, 24.244], [2.744, 1.736, 23.867], [0.993, 9.573, 22.768], [9.747, 3.204, 22.467], [7.997, 4.32, 22.748], [0.997, 0.439, 24.243], [4.492, 8.125, 24.287], [9.908, 1.054, 20.256], [4.495, 0.439, 24.242], [4.887, 8.905, 16.73], [4.559, 7.099, 20.455], [5.222, 5.239, 18.304], [1.122, 1.881, 20.689], [6.245, 8.463, 22.479], [7.997, 2.883, 24.282], [6.244, 0.49, 22.285], [6.243, 6.981, 23.858], [9.866, -0.39, 18.846], [4.672, 8.534, 18.952], [8.269, 3.176, 14.827], [4.493, 4.32, 22.75], [2.742, 8.459, 22.476], [8.019, 4.882, 20.299], [9.744, 0.485, 22.286], [9.7, 8.361, 14.786], [7.992, 5.686, 24.222], [10.153, 5.811, 13.074], [2.588, 0.76, 20.209], [0.991, 4.583, 20.661], [5.989, 6.548, 15.438], [4.493, 2.882, 24.283], [8.084, 3.04, 18.406], [8.117, 8.917, 18.972], [6.097, 5.832, 20.064], [8.242, 0.248, 14.784], [6.35, -0.267, 18.468], [4.802, 7.922, 15.107], [8.182, 8.902, 13.856], [8.775, 9.691, 12.296], [6.164, 2.631, 18.926], [4.262, 8.34, 13.223], [0.401, 2.507, 16.459], [10.293, 5.173, 18.224], [2.772, 9.308, 11.054], [1.021, 3.892, 17.809], [7.558, 4.45, 17.124], [1.542, 0.226, 10.477], [3.324, 6.819, 15.535], [5.789, 4.818, 16.42], [2.505, 2.761, 14.072], [9.928, 5.746, 20.186], [2.853, 7.667, 18.779], [2.376, 2.278, 18.306], [10.584, -0.069, 16.091], [9.28, 1.871, 15.275], [8.372, 9.029, 16.89], [5.001, 2.093, 13.238], [2.617, 4.733, 18.642], [1.055, 7.066, 20.422], [4.924, 0.93, 10.768], [4.17, 2.304, 14.972]]}, "run_times": ["melt and quench of 2 cells with the learned potential PET-MAD, 64 runs (171 atoms): 3,361 to 6,929 s each on 4 vCPUs (AMD EPYC, Intel Xeon).", "r²SCAN relaxation, 128 runs (171 atoms): 155 to 892 s each on 16 vCPUs (AMD EPYC, Intel Xeon).", "HSE06 single point, 4 runs (171 atoms): 633 to 824 s each on 16 vCPUs (AMD EPYC, Intel Xeon)."]}